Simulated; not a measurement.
{"formula": "Hf2Rh5P", "space_group": "Pbam", "property": "band gap", "method": {"name": "HSE06, without phonons or spin–orbit coupling, but for the values that name the coupling", "program": "dft", "known_error": "In our tests HSE06 closed several narrow gaps, of up to 0.3 eV, and an optical one of 0.75 eV. A zero can also be false where the real crystal has a lower symmetry."}, "caution": "The crystal's structure or ground state is in some doubt; see the notes after the results.", "structure": {"cell": {"a": 5.565, "b": 10.717, "c": 3.963}, "sites": [["Hf", "4g", 0.1717, 0.1426, 0], ["Rh", "2b", 0, 0, 0.5], ["Rh", "4g", 0.1784, 0.3993, 0], ["Rh", "4h", 0.0711, 0.7393, 0.5], ["P", "2d", 0, 0.5, 0.5]], "relaxed_in": "r²SCAN", "starting_structure": "a guess, made by putting other elements into a known structure and scaling its cell"}, "values": {"band_gap_eV": 0.0, "band_gap_with_spin_orbit_eV": 0.0}, "ground_state": {"method": "r²SCAN", "program": "dft", "energy_above_hull_meV_per_atom": 1, "band_gap_eV": 0.0, "band_gap_with_spin_orbit_eV": 0.0, "magnetic_order": "none"}, "notes_on_the_results": {"notes": ["The valence and conduction bands overlap, by at least 0.15 eV.", "When HSE06 is made self-consistent with spin–orbit coupling, any gap is still under 0.05 eV.", "The remaining notes are on the crystal's structure and ground state.", "The ground state's bands, in r²SCAN, touch or overlap only slightly, and that functional can close a real gap."]}, "run_times": {"this_property": ["HSE06 single point with band energies (16 atoms, 64 k-points, bands at 7 k-points): 1.8 min on 16 vCPUs (Intel Xeon).", "HSE06+SOC single point with band energies (16 atoms, 64 k-points, bands at 2 k-points): 24 min on 16 vCPUs (Intel Xeon).", "Together these used 7.0 vCPU-hours."]}}